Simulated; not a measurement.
{"material": "amorphous Al₅₄La₄₆ oxynitride with 20% N", "family": "amorphous high-κ oxides", "design": {"base": "Al", "second": "La", "second_percent": 46, "third": null, "third_percent": 0, "fourth": null, "fourth_percent": 0, "nitrogen": 20}, "nominal_atomic_percent": {"Al": 22.85, "La": 19.46, "N": 11.54, "O": 46.15}, "method": "One cell of this glass, which learned potentials quenched from the melt and DFT then relaxed. One cell's values scatter about the glass's. Springs kept the hot anions from pairing. So fast a quench leaves more disorder than a real glass has, and the composition may really crystallise or unmix. VASP then calculated the cells in r²SCAN+rVV10 at one k-point, without spin. A cell counts as relaxed if no force is over 0.15 eV/Å. A learned potential proposes how the ions follow a strain or a field, and directions in which it slides are pinned. That can leave one cell's modulus a fifth too high. The moduli are Voigt's averages, an upper bound. Neighbours are counted within 1.32 times the cation's usual distance to its three nearest anions, and their means are over the cations. The mean bond length averages each kind of bond's median. The formation energy is from the elements' crystals and molecules, whose runs had their own cutoff and k-meshes, with no correction. The electrons' responses are plain r²SCAN's. The spectrum is of independent electrons on a finer mesh, with the empty bands raised by HSE06's shift. Tauc's line is fitted where α is 30,000 to 200,000 per cm, and no gap is given where it ends well below the cells' lowest transitions. The index is at 633 nm, from ε∞ in a finite field, with that spectrum's dispersion.", "check_against_measurements": {"summary": "Against measurements on dense films and bulk glasses of oxides and oxynitrides, this method's mean error, and its root-mean-square error in a change, were: density 1% low and 5% (45 cases); Young's modulus 18% low and 21% (29 cases); index 1% high and 3% (34 cases); dielectric constant κ 3% low and 37% (76 cases); Tauc gap 13% low and 23% (31 cases, and 1 with no value). Over amorphous materials of all sorts, they were 1% high and 2% for 50 bond lengths, and 1% high and 13% for 53 coordination numbers. No formation energy or thermal conductivity was compared.", "properties": {"density": {"bar": "met", "least_change_taken_as_resolved": "12%"}, "Young's modulus": {"bar": "missed, with an error in a change of 21% (23% among films), against a bar of 11% and 64% for predicting no change", "least_change_taken_as_resolved": "26%"}, "refractive index": {"bar": "missed, with an error in a change of 4.1% among films, against a bar of 3.5% and 19% for predicting no change", "least_change_taken_as_resolved": "7%"}, "dielectric constant κ": {"bar": "missed, with an error in a change of 37% (45% among films), against a bar of 15% and 90% for predicting no change", "least_change_taken_as_resolved": "57%"}, "Tauc gap": {"bar": "missed, with an error in a change of 23%, against a bar of 9% and 39% for predicting no change", "least_change_taken_as_resolved": "26%"}, "mean bond length": {"bar": "missed, with an error in a change of 2.7% among films, against a bar of 2% and 22% for predicting no change", "least_change_taken_as_resolved": "4%"}, "mean coordination number": {"bar": "missed, with an error in a change of 13% (15% among films), against a bar of 10% and 69% for predicting no change", "least_change_taken_as_resolved": "17%"}}}, "known_limit": "In the comparison with measurements, five of nine films with much La or Zr had a calculated κ of 1.6 to 1.8 times the measured one, though two of LaLuO₃ had a third too little. So a rise in κ that comes from adding either may not be real.", "atoms_in_the_cell": {"Al": 24, "La": 20, "N": 12, "O": 48}, "density_g_per_cm3": 4.95, "youngs_modulus_gpa": 100.169, "mean_coordination": 5.318, "mean_bond_length_angstrom": 2.219, "formation_energy_ev_per_atom": -3.019, "static_dielectric_constant": 17.848, "refractive_index": 2.016, "tauc_gap_ev": 3.975, "bulk_modulus_gpa": 94.646, "shear_modulus_gpa": 37.84, "electronic_dielectric_constant": 3.923, "hse06_gap_between_levels_at_gamma_ev": 3.661, "failures": [], "structure_from_the_learned_potential": {"cubic_cell_side_angstrom": 11.359, "positions_angstrom": {"Al": [[9.345, 2.125, 7.345], [4.402, 4.174, 0.704], [1.734, 4.288, 9.459], [10.377, 3.268, 9.965], [2.904, 5.715, 7.127], [0.42, 3.955, 6.984], [1.986, 5.711, 0.326], [9.55, 10.296, 8.07], [11.176, 2.381, 3.117], [6.469, 9.107, 4.155], [10.345, 5.749, 8.137], [4.99, 9.982, 10.202], [2.88, 10.36, 8.86], [10.618, 0.43, 10.809], [2.716, 9.334, 11.223], [1.085, 7.514, 2.545], [7.648, 8.966, 10.304], [10.368, 5.06, 1.772], [4.704, 3.145, 9.473], [2.947, 2.008, 2.86], [3.814, 11.078, 4.289], [9.06, 2.612, 1.164], [1.437, 7.29, 8.896], [5.48, 6.053, 5.348]], "La": [[9.237, 4.754, 4.659], [8.928, 7.898, 2.566], [0.529, 0.16, 6.229], [6.431, 3.812, 3.063], [11.086, 8.598, 10.923], [1.083, 10.731, 2.638], [5.839, 11.241, 1.843], [0.073, 7.768, 5.65], [2.205, 1.568, 11.169], [3.795, 8.665, 6.138], [7.856, 7.751, 6.772], [4.595, 7.188, 2.017], [7.056, 4.119, 7.584], [7.734, 5.311, 11.312], [4.748, 6.826, 9.471], [7.38, 1.485, 10.404], [2.327, 4.786, 3.981], [3.388, 2.141, 6.751], [6.271, 11.143, 7.363], [8.43, 0.623, 4.335]], "N": [[4.618, 9.596, 8.314], [3.556, 0.355, 2.585], [2.103, 4.277, 6.406], [1.927, 8.928, 9.567], [9.953, 4.03, 0.286], [9.171, 1.008, 0.34], [3.452, 10.972, 10.571], [8.804, 2.876, 8.926], [4.682, 6.054, 6.986], [8.65, 5.446, 2.452], [6.642, 10.509, 10.652], [0.033, 4.35, 8.785]], "O": [[8.597, 5.849, 8.074], [0.549, 10.947, 0.366], [10.542, 9.701, 6.728], [11.027, 2.374, 6.721], [2.19, 6.14, 1.995], [1.792, 7.177, 4.218], [4.623, 2.662, 11.145], [10.357, 10.564, 9.56], [2.7, 2.343, 4.548], [11.067, 0.874, 4.108], [11.039, 7.326, 8.429], [4.811, 9.662, 3.847], [1.028, 6.677, 10.624], [6.578, 7.859, 2.808], [1.26, 1.955, 2.158], [11.038, 6.717, 1.695], [6.955, 5.092, 5.329], [2.275, 0.228, 7.747], [6.594, 1.497, 3.299], [7.347, 3.047, 0.868], [4.383, 8.591, 11.293], [11.314, 4.198, 3.201], [10.795, 5.348, 6.39], [2.27, 10.365, 4.93], [1.912, 8.741, 1.368], [8.864, 8.448, 0.137], [9.203, 7.23, 5.002], [7.545, 10.219, 3.104], [3.772, 3.44, 2.205], [6.823, 7.384, 10.118], [8.942, 0.403, 7.279], [0.106, 1.835, 10.123], [8.159, 9.311, 8.534], [2.068, 7.363, 7.07], [4.612, 5.57, 3.911], [5.917, 7.777, 5.348], [1.772, 4.035, 11.204], [7.211, 9.927, 5.665], [11.256, 8.789, 3.29], [4.64, 0.285, 5.773], [9.388, 2.481, 2.915], [8.342, 2.718, 5.982], [5.785, 5.139, 1.307], [5.776, 4.557, 9.583], [2.545, 5.763, 8.876], [5.488, 2.144, 8.217], [3.752, 5.697, 0.013], [2.989, 3.074, 9.015]]}}, "structure_relaxed_by_dft": {"cubic_cell_side_angstrom": 11.353, "positions_angstrom": {"Al": [[9.352, 2.131, 7.326], [4.405, 4.192, 0.696], [1.722, 4.264, 9.445], [10.358, 3.258, 9.956], [2.92, 5.722, 7.13], [0.441, 3.963, 6.964], [1.957, 5.693, 0.336], [9.587, 10.286, 8.054], [11.161, 2.377, 3.1], [6.465, 9.097, 4.172], [10.344, 5.741, 8.124], [5.008, 9.973, 10.193], [2.879, 10.334, 8.874], [10.598, 0.426, 10.817], [2.751, 9.319, 11.248], [1.079, 7.516, 2.564], [7.662, 8.945, 10.246], [10.349, 5.065, 1.784], [4.683, 3.147, 9.468], [2.97, 2.01, 2.839], [3.833, 11.114, 4.273], [9.039, 2.639, 1.153], [1.428, 7.278, 8.909], [5.455, 6.039, 5.351]], "La": [[9.219, 4.777, 4.684], [8.919, 7.909, 2.586], [0.53, 0.187, 6.217], [6.457, 3.837, 3.018], [11.09, 8.596, 10.954], [1.108, 10.727, 2.656], [5.864, 11.17, 1.843], [0.059, 7.773, 5.669], [2.21, 1.559, 11.166], [3.788, 8.723, 6.135], [7.763, 7.707, 6.833], [4.536, 7.203, 2.055], [7.03, 4.105, 7.583], [7.746, 5.388, 11.293], [4.716, 6.837, 9.472], [7.341, 1.5, 10.411], [2.314, 4.767, 3.983], [3.398, 2.113, 6.749], [6.295, 11.134, 7.389], [8.432, 0.644, 4.344]], "N": [[4.623, 9.581, 8.32], [3.579, 0.353, 2.54], [2.132, 4.275, 6.4], [1.956, 8.893, 9.603], [9.944, 4.05, 0.278], [9.144, 1.035, 0.329], [3.466, 10.954, 10.574], [8.79, 2.854, 8.919], [4.708, 6.033, 7.011], [8.627, 5.443, 2.457], [6.669, 10.489, 10.615], [0.023, 4.332, 8.767]], "O": [[8.599, 5.807, 8.041], [0.514, 10.922, 0.392], [10.623, 9.702, 6.748], [11.024, 2.398, 6.682], [2.153, 6.119, 2.006], [1.789, 7.187, 4.226], [4.608, 2.671, 11.139], [10.329, 10.541, 9.585], [2.728, 2.284, 4.541], [11.037, 0.866, 4.082], [11.035, 7.318, 8.414], [4.814, 9.679, 3.84], [0.993, 6.665, 10.634], [6.552, 7.889, 2.781], [1.269, 1.957, 2.163], [11.013, 6.724, 1.726], [6.926, 5.071, 5.329], [2.281, 0.198, 7.745], [6.604, 1.494, 3.259], [7.336, 3.088, 0.855], [4.434, 8.603, 11.329], [11.299, 4.192, 3.209], [10.819, 5.362, 6.373], [2.284, 10.404, 4.923], [1.954, 8.72, 1.398], [8.826, 8.311, 0.096], [9.157, 7.24, 5.029], [7.591, 10.189, 3.159], [3.773, 3.458, 2.2], [6.833, 7.393, 9.924], [9.02, 0.4, 7.233], [0.098, 1.825, 10.125], [8.178, 9.323, 8.491], [2.094, 7.379, 7.087], [4.576, 5.57, 3.924], [5.88, 7.762, 5.324], [1.759, 4.023, 11.19], [7.17, 9.899, 5.702], [11.245, 8.805, 3.274], [4.667, 0.284, 5.772], [9.375, 2.492, 2.898], [8.326, 2.711, 5.973], [5.781, 5.19, 1.279], [5.761, 4.553, 9.59], [2.518, 5.751, 8.872], [5.485, 2.147, 8.217], [3.719, 5.706, 0.024], [2.973, 3.049, 9.009]]}}, "run_times": ["melt and quench on the learned potential PET-MAD-S 1.6 (with VASP's single points, to correct its pressure), 6 runs (97 to 104 atoms): 8,127 to 8,889 s each on 4 vCPUs (AMD EPYC).", "r²SCAN+rVV10 relaxation in VASP, 6 runs (97 to 104 atoms): 330 to 953 s each on 16 vCPUs (AMD EPYC, Intel Xeon).", "r²SCAN response to a field in VASP, 4 runs (97 to 104 atoms): 1,661 to 3,128 s each on 16 vCPUs (AMD EPYC, Intel Xeon).", "r²SCAN+rVV10 force constants in VASP, 4 runs (97 to 104 atoms): 746 to 1,619 s each on 16 vCPUs (AMD EPYC, Intel Xeon).", "r²SCAN+rVV10 elastic constants in VASP, 6 runs (97 to 104 atoms): 983 to 2,193 s each on 16 vCPUs (AMD EPYC, Intel Xeon).", "HSE06 levels in VASP, 4 runs (97 to 104 atoms): 341 to 421 s each on 16 vCPUs (AMD EPYC, Intel Xeon).", "r²SCAN optical spectrum in VASP, 4 runs (97 to 104 atoms): 833 to 1,389 s each on 16 vCPUs (AMD EPYC, Intel Xeon)."]}